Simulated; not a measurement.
{"formula": "Pd2AuZn", "space_group": "Fm-3m", "property": "Mössbauer parameters", "of": {"nucleus": "197Au"}, "method": {"name": "r²SCAN", "program": "dft", "known_error": "In our tests on ten salts, and no alloy, its splittings missed the measured ones by 0.4 mm/s on average, and by as much where they were small."}, "notes": ["The parameters are for atoms at rest. They are calculated with harder PAW data than usual. Velocities are for the γ ray of 77.3 keV.", "The values leave out spin–orbit coupling."], "structure": {"cell": {"a": 6.253}, "sites": [["Pd", "8c", 0.25, 0.25, 0.25], ["Au", "4a", 0, 0, 0], ["Zn", "4b", 0.5, 0.5, 0.5]], "relaxed_in": "r²SCAN", "starting_structure": "a calculated one from the Materials Project"}, "values": {"sites": {"Au": {"isomer_shift_mm_per_s": null, "quadrupole_splitting_mm_per_s": 0}}}, "ground_state": {"method": "r²SCAN", "program": "dft", "energy_above_hull_meV_per_atom": 51, "magnetic_order": "none"}, "notes_on_the_results": {"notes": ["At Au the isomer shift comes out as +1.48 mm/s.", "By Löwdin's projections, Au's d orbitals hold 9.77 electrons. These counts move charge from anions to cations, so they compare only between sites with like neighbours, and to about 0.03 electron.", "The isomer shift is against a source in Pt, from the density at the nucleus by a straight line that is fitted to the measured shifts of 12 sites. It misses those by nearly a fifth of their range, so the shift isn't given as a value.", "The remaining notes are on the crystal's structure and ground state.", "The crystal lies 51 meV per atom above another structure of this formula, one from Alexandria in space group P4/mmm."]}, "run_times": {"this_property": ["r²SCAN single point with electric field gradients, 2 runs (4 atoms, 800 eV cutoff): 43 s (19×19×19 k-mesh) and 85 s (25×25×25 k-mesh) on 4 vCPUs (Intel Xeon).", "r²SCAN single point (4 atoms, 15×15×15 k-mesh): 16 s on 4 vCPUs (Intel Xeon).", "Together these used 9.6 vCPU-minutes."]}}